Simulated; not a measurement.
{"formula": "Ag2CuSbSe4", "space_group": "I-42m", "property": "orbital make-up of the electronic states", "method": {"name": "r²SCAN+rVV10, with Löwdin's projections of the states", "program": "our DFT code", "known_error": "In our tests on 61 crystals, our DFT code and VASP agreed within 0.05 eV on a centre and 1 point on a share nine times in ten, but another choice of orbitals often changes a share by 10 to 60% of itself, and typically moves a centre by 0.1 eV, or by 0.3 for an early metal's d and 0.7 for a metal's p."}, "notes": ["Our DFT code projects the states on free atoms' orbitals, made orthogonal by Löwdin's method, and our own script averages over energy, so counts and shares are approximate.", "A shell's centre is the mean energy of the middle 80% of its filled states, over all its element's atoms, and its marks are the means around their 10% and 90% points. Its count includes its share of the bonds, so a formally empty shell has one too.", "Energies are from the Fermi level, and states are counted down to −12 eV, or −17 for Sb 5s, Sb 5p and Se 4p. A shell may have gaps between its marks, so its centre is a mean and needn't be a level. Weight in a distant band can pull a mark far out, and the centre too.", "Densities of states are of both spins, and are converged to about 5%, except beside narrow peaks and in dips. Those at the Fermi level are averaged over about 0.1 eV, so beside a steep edge they take in its tail.", "The rest of the states lies in shells that aren't named, such as most elements' outer s, or in no orbital, as between the atoms. Most metals' empty p shells aren't projected on, so their neighbours' counts and shares take in part of that weight.", "These states are calculated without spin–orbit coupling, which would split Sb 5p and Se 4p.", "The remaining notes are on the crystal's structure and ground state.", "r²SCAN+rVV10 puts Cu's and Ag's filled d levels too high, so such a compound's gap is typically 0.6 to 1.1 eV too narrow, and can close."], "values": {"filled_shells": {"Ag 4d": {"electrons_per_atom": 9.8, "centre_eV": -3.82, "lower_mark_eV": -4.9, "upper_mark_eV": -2.1}, "Cu 3d": {"electrons_per_atom": 9.7, "centre_eV": -2.19, "lower_mark_eV": -3.8, "upper_mark_eV": -1.0}, "Sb 5s": {"electrons_per_atom": 1.6, "centre_eV": -10.67, "lower_mark_eV": -14.7, "upper_mark_eV": -6.3}, "Sb 5p": {"electrons_per_atom": 2.6, "centre_eV": null, "lower_mark_eV": null, "upper_mark_eV": -2.1}, "Se 4p": {"electrons_per_atom": 4.7, "centre_eV": -3.42, "lower_mark_eV": -5.7, "upper_mark_eV": -0.7}}, "states_at_the_fermi_level_per_eV_per_atom": 0.12, "mean_states_per_eV_per_atom_in_ranges_from_the_fermi_level": {"−1.5 to 0 eV": 0.7, "−0.3 to 0 eV": 0.32, "0 to 0.3 eV": 0.12, "0 to 1.5 eV": 0.17}, "shares_at_the_fermi_level_percent": {"Se 4p": 63, "Cu 3d": 13, "Ag 4d": 11, "Sb 5s": 7, "Sb 5p": 1, "the rest": 5}, "states_at_the_fermi_level_per_eV_per_atom_of_its_element": {"Ag 4d": 0.055, "Cu 3d": 0.13, "Sb 5s": 0.065, "Sb 5p": 0.013, "Se 4p": 0.16}}, "structure": {"cell": {"a": 5.709, "c": 12.429}, "sites": [["Ag", "4d", 0, 0.5, 0.25], ["Cu", "2a", 0, 0, 0], ["Sb", "2b", 0, 0, 0.5], ["Se", "8i", 0.2373, 0.2373, 0.1165]], "relaxed_in": "r²SCAN+rVV10", "starting_structure": "a calculated one from the Alexandria database"}, "ground_state": {"method": "r²SCAN+rVV10", "program": "our DFT code", "energy_above_hull_meV_per_atom": 58, "magnetic_order": "none"}, "notes_on_the_results": {"notes": ["Part of Sb 5p lies far down, among the s bands, which pull its lower mark down to −13.5 eV, and can pull its centre too, which comes out at −5.53 eV, so neither is given as a value.", "Within 1.5 eV of the Fermi level the density of states, per eV and atom and averaged over about 0.1 eV, is highest (1.15) at −1.25 eV. It stays above half of that from −1.73 to −0.33 eV. Unaveraged, it is under 0.002, as in a gap or a very light band, from about +1.08 to +1.43 eV."]}, "run_times": {"this_property": ["Our DFT code, r²SCAN+rVV10 single point with density of states (8 atoms, 7×7×7 k-mesh, 13×13×13 k-mesh for the density of states): 28 s on 16 vCPUs (AMD EPYC)."]}}